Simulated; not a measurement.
{"formula": "AgBiF4", "space_group": "P4/mmm", "property": "point defect", "of": {"defect": "interstitial H"}, "method": {"name": "DD-RSH-CAM supercell at one k-point, with the atoms held where r²SCAN left them after a search in PBEsol, and corrected for its size", "program": "VASP 6.6.1, with our DFT code for the band gap and the permittivities, and pydefect 0.10.1 for the correction", "known_error": "Hydrogen's levels were 0.13 eV from measured ones on average in eight semiconductors, though in wide gaps it came out deep where a shallow state is also seen."}, "notes": ["Charges from +1 to −1 were calculated, in a supercell of 48 atoms whose images lie 9.8 Å apart. There, at one mean-value k-point, away from Γ, VASP relaxed ten defect structures with PBEsol, and then, with r²SCAN, the best at each charge that the defect held. A relaxation stops, often at its first step in the second functional, once it is predicted to gain under 4 meV more in the first or 8 meV in the second, and that gain is counted. One that runs out of steps may have up to 50 meV left. The size correction (after Kumagai and Oba) uses a static permittivity of 9 to 75 by axis.", "Only its likeliest places were calculated, so a lower one may have been missed. Only the nearest neighbours are listed, so longer bonds may be left out.", "In our tests on seven alkali halides, DD-RSH-CAM's gap was within 0.45 eV of the measured one in five, and 0.8 and 1.3 eV too wide in the two fluorides. So this gap may be too wide, and levels may lie nearer one edge or both than is given.", "The remaining notes are on the crystal's structure and ground state.", "r²SCAN puts Cu's and Ag's filled d levels too high, so such a compound's gap is typically 1 to 2 eV too narrow, and can close.", "With spin–orbit coupling a gap in r²SCAN is usually too narrow, so it needn't be nearer the real one than the gap without."], "caution": "Some of these results are doubtful; see the notes after them.", "values": {"host_band_gap_eV": 6.1, "stable_charges": [1, -1], "transition_levels": [{"charges": "+1/-1", "above_valence_band_eV": 4.93, "below_conduction_band_eV": 1.17}]}, "structure": {"cell": {"a": 3.957, "c": 5.816}, "sites": [["Ag", "1a", 0, 0, 0], ["Bi", "1d", 0.5, 0.5, 0.5], ["F", "4i", 0, 0.5, 0.2734]], "relaxed_in": "r²SCAN", "starting_structure": "a calculated one, made by putting other elements into a structure from the Materials Project or the Crystallography Open Database and relaxing it with the learned potential PET-OMat"}, "ground_state": {"method": "r²SCAN", "program": "our DFT code", "energy_above_hull_meV_per_atom": 19, "magnetic_order": "none"}, "notes_on_the_results": {"notes": ["VASP then ran DD-RSH-CAM on three of the defect's structures and on the perfect cell, with the atoms held. Those are the states that were stable in r²SCAN or might become so, and the hybrid hasn't tested any other charge. The valence-band top is the perfect cell's highest level, moved by r²SCAN's step from its k-point to the true top, and the gap of 6.1 eV is DD-RSH-CAM's by our DFT code. These values leave out spin–orbit coupling, which narrows the ground state's gap by 0.49 eV. DD-RSH-CAM's share of exact exchange falls from 100% at short range to 32% at long range, which is the inverse of the crystal's electronic permittivity, and is half way between at 0.3 Å.", "As the Fermi level rises through the gap, the defect's charge goes from +1 to −1. (+1/−1) lies 4.93 eV above the valence-band top and 1.17 eV below the conduction-band bottom. It takes more than one electron at once (negative U), and there the charge 0 lies 1.16 eV higher by a hydrogen-like estimate.", "Counting from the valence-band top, the study from r²SCAN's energies, in HSE06's gap of 3.8 eV, has (+1/−1) at 2.95 eV. That puts (+1/−1) 0.86 eV below HSE06's conduction-band bottom.", "At a charge of +1, it has 2 F at 1.11 to 1.16 Å. At a charge of −1, it has 1 Bi at 1.89 Å.", "At a charge of +1, DD-RSH-CAM leaves a force of 0.7 eV/Å, net of any in the perfect cell, on an atom, so that state might gain up to some tenths of an eV by relaxing."]}, "run_times": {"this_property": ["Our DFT code, r²SCAN DFPT permittivity and Born charges with their ground state (6 atoms, 150 k-points, further k-points of its own for the field's response): 25 s on 4 vCPUs (AMD EPYC).", "Our DFT code, RPA@r²SCAN dielectric matrix at one q-point with its ground state (6 atoms, 4 k-points, 818 empty bands, 150 eV screening cutoff): 14 s on 4 vCPUs (Intel Xeon).", "Our DFT code, DD-RSH-CAM single point (6 atoms, 108 k-points): 21 s on 16 vCPUs (Intel Xeon).", "Our DFT code, DD-RSH-CAM's screened stand-in single point with band energies (6 atoms, 108 k-points, bands at 2 k-points): 31 s on 16 vCPUs (Intel Xeon).", "Our DFT code, r²SCAN single point, 2 runs (6 atoms): 4 s (96 k-points) and 6 s (392 k-points) on 4 vCPUs (AMD EPYC).", "Our DFT code, HSE06 single point with band energies (6 atoms, 108 k-points, bands at 2 k-points): 16 s on 16 vCPUs (Intel Xeon).", "Our DFT code, r²SCAN single point with band energies (6 atoms, 216 k-points, bands at 4 k-points): 4 s on 4 vCPUs (AMD EPYC).", "Our DFT code, r²SCAN DFPT Γ-point phonons, permittivity and Born charges with their ground state (6 atoms, 150 k-points, further k-points of its own for the field's response): 51 s on 4 vCPUs (Intel Xeon).", "pydefect, finite-size charge corrections, 12 runs: 2 to 4 s each on 4 vCPUs (Intel Xeon), summing to 36 s.", "Its runs, timed or not, include those on the perfect crystal, and the semilocal search for the defect's structures."]}}